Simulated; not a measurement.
{"series": "Core levels of the products of the adsorption of compounds of In on bare amorphous InGaZnO₄", "what_changes": "the ligands", "about": "These values are gathered from the members' own records, and the series may have further members that aren't given here. A pair of members is compared in the methods that have both. The methods disagree on it if two put it in opposite orders, each by more than any stated margin, and it's otherwise too close to tell if one is within that margin. Signs are counted likewise. A percentage is null where the mean size is within the margin. Agreement between methods doesn't show that they're right.", "quantities": [{"quantity": "In 3d5/2 binding energy from the clean face's vacuum level, in eV", "methods_and_checks": ["Plane-wave PAW DFT in VASP 6.6.1, as the difference of total energies with and without a core hole, corrected on a surface for the hole's periodic images. Each functional takes the same structure, which r²SCAN+rVV10 in our DFT code relaxed, mostly from a learned potential's proposal. Each element's binding energies are tied to one measured line, so the functionals' agreement on their size shows little, and it's their changes between members that test them. The runs have a frozen core, and on our test molecules r²SCAN's 2p shifts of Al, Si, P and S were on average 6 to 7% larger than all-electron PySCF's, by up to 0.6 eV, and some metals' were off by as large a share or more. A small shift whose initial- and final-state parts nearly cancel can be off by a larger one. A member with unlike atoms of an element gives the sort that its note names. Unless the quantity names an element, that atom can be of another element from one member to the next, as the one that binds comes first. Outside metals each face has its own zero, its vacuum level, so a change of binding energy between faces includes that of their potentials, and spectra wouldn't show it as it stands. Members can differ in their site and coverage, and their own records have the known errors."], "members": [{"member": "InEt3", "note": "3d5/2 of In in C4H10In, bonded to 2 C, and to 2 O of the surface; its sort is unchecked against measurements", "r²SCAN": 450.19, "HSE06": 450.24, "PBEsol": 450.05}, {"member": "InMe2(dmp)", "note": "3d5/2 of In in C6H15InN, bonded to 2 C and N, and to O of the surface; its sort is unchecked against measurements", "r²SCAN": 450.39, "HSE06": 450.44, "PBEsol": 450.25}], "agreement": {"margin": 0.1, "all methods": {"on_each_member's_sign": {"agree": 2, "disagree": 0}, "on_each_pair's_order": {"agree": 1, "disagree": 0}}, "HSE06 against r²SCAN": {"on_each_member's_sign": {"agree": 2, "disagree": 0}, "on_each_pair's_order": {"agree": 1, "disagree": 0}, "mean_difference": 0.05, "mean_absolute_difference_as_percent_of_the_mean_size": 0.0, "mean_absolute_difference_in_changes_between_members_as_percent_of_their_mean_size": 0.0}, "PBEsol against r²SCAN": {"on_each_member's_sign": {"agree": 2, "disagree": 0}, "on_each_pair's_order": {"agree": 1, "disagree": 0}, "mean_difference": -0.14, "mean_absolute_difference_as_percent_of_the_mean_size": 0.0, "mean_absolute_difference_in_changes_between_members_as_percent_of_their_mean_size": 0.0}}}, {"quantity": "shift of the named atom's line from the free molecule's, in eV", "methods_and_checks": ["Plane-wave PAW DFT in VASP 6.6.1, as the difference of total energies with and without a core hole, corrected on a surface for the hole's periodic images. Each functional takes the same structure, which r²SCAN+rVV10 in our DFT code relaxed, mostly from a learned potential's proposal. Each element's binding energies are tied to one measured line, so the functionals' agreement on their size shows little, and it's their changes between members that test them. The runs have a frozen core, and on our test molecules r²SCAN's 2p shifts of Al, Si, P and S were on average 6 to 7% larger than all-electron PySCF's, by up to 0.6 eV, and some metals' were off by as large a share or more. A small shift whose initial- and final-state parts nearly cancel can be off by a larger one. A member with unlike atoms of an element gives the sort that its note names. Unless the quantity names an element, that atom can be of another element from one member to the next, as the one that binds comes first. Outside metals each face has its own zero, its vacuum level, so a change of binding energy between faces includes that of their potentials, and spectra wouldn't show it as it stands. Members can differ in their site and coverage, and their own records have the known errors."], "members": [{"member": "InEt3", "note": "3d5/2 of In in C4H10In, bonded to 2 C, and to 2 O of the surface; counted from free InEt3's In bonded to 3 C; its sort is unchecked against measurements", "r²SCAN": 0.06, "HSE06": 0.11, "PBEsol": -0.08}, {"member": "InMe2(dmp)", "note": "3d5/2 of In in C6H15InN, bonded to 2 C and N, and to O of the surface; counted from free InMe2(dmp)'s In bonded to 3 C and N; its sort is unchecked against measurements", "r²SCAN": 1.23, "HSE06": 1.28, "PBEsol": 1.09}], "agreement": {"margin": 0.1, "all methods": {"on_each_member's_sign": {"agree": 1, "disagree": 0, "too_close_to_tell": 1}, "on_each_pair's_order": {"agree": 1, "disagree": 0}}, "HSE06 against r²SCAN": {"on_each_member's_sign": {"agree": 1, "disagree": 0, "too_close_to_tell": 1}, "on_each_pair's_order": {"agree": 1, "disagree": 0}, "mean_difference": 0.05, "mean_absolute_difference_as_percent_of_the_mean_size": 7.8, "mean_absolute_difference_in_changes_between_members_as_percent_of_their_mean_size": 0.0}, "PBEsol against r²SCAN": {"on_each_member's_sign": {"agree": 1, "disagree": 0, "too_close_to_tell": 1}, "on_each_pair's_order": {"agree": 1, "disagree": 0}, "mean_difference": -0.14, "mean_absolute_difference_as_percent_of_the_mean_size": 21.7, "mean_absolute_difference_in_changes_between_members_as_percent_of_their_mean_size": 0.0}}}, {"quantity": "C 1s binding energy from the clean face's vacuum level, in eV", "methods_and_checks": ["Plane-wave PAW DFT in VASP 6.6.1, as the difference of total energies with and without a core hole, corrected on a surface for the hole's periodic images. Each functional takes the same structure, which r²SCAN+rVV10 in our DFT code relaxed, mostly from a learned potential's proposal. Each element's binding energies are tied to one measured line, so the functionals' agreement on their size shows little, and it's their changes between members that test them. The runs have a frozen core, and on our test molecules r²SCAN's 2p shifts of Al, Si, P and S were on average 6 to 7% larger than all-electron PySCF's, by up to 0.6 eV, and some metals' were off by as large a share or more. A small shift whose initial- and final-state parts nearly cancel can be off by a larger one. A member with unlike atoms of an element gives the sort that its note names. Unless the quantity names an element, that atom can be of another element from one member to the next, as the one that binds comes first. Outside metals each face has its own zero, its vacuum level, so a change of binding energy between faces includes that of their potentials, and spectra wouldn't show it as it stands. Members can differ in their site and coverage, and their own records have the known errors."], "members": [{"member": "InEt3", "note": "1s of C in C2H5, bonded to 2 H and C, and to In of the surface; its sort is unchecked against measurements", "r²SCAN": 289.87, "HSE06": 289.98, "PBEsol": 289.93}, {"member": "InMe2(dmp)", "note": "1s of C in CH3, bonded to 3 H, and to In of the surface; its sort is unchecked against measurements", "r²SCAN": 289.5, "HSE06": 289.6, "PBEsol": 289.54}], "agreement": {"margin": 0.1, "all methods": {"on_each_member's_sign": {"agree": 2, "disagree": 0}, "on_each_pair's_order": {"agree": 1, "disagree": 0}}, "HSE06 against r²SCAN": {"on_each_member's_sign": {"agree": 2, "disagree": 0}, "on_each_pair's_order": {"agree": 1, "disagree": 0}, "mean_difference": 0.105, "mean_absolute_difference_as_percent_of_the_mean_size": 0.0, "mean_absolute_difference_in_changes_between_members_as_percent_of_their_mean_size": 2.7}, "PBEsol against r²SCAN": {"on_each_member's_sign": {"agree": 2, "disagree": 0}, "on_each_pair's_order": {"agree": 1, "disagree": 0}, "mean_difference": 0.05, "mean_absolute_difference_as_percent_of_the_mean_size": 0.0, "mean_absolute_difference_in_changes_between_members_as_percent_of_their_mean_size": 5.4}}}, {"quantity": "shift from the substrate's own line, of a surface atom that the species has changed, in eV", "methods_and_checks": ["Plane-wave PAW DFT in VASP 6.6.1, as the difference of total energies with and without a core hole, corrected on a surface for the hole's periodic images. Each functional takes the same structure, which r²SCAN+rVV10 in our DFT code relaxed, mostly from a learned potential's proposal. Each element's binding energies are tied to one measured line, so the functionals' agreement on their size shows little, and it's their changes between members that test them. The runs have a frozen core, and on our test molecules r²SCAN's 2p shifts of Al, Si, P and S were on average 6 to 7% larger than all-electron PySCF's, by up to 0.6 eV, and some metals' were off by as large a share or more. A small shift whose initial- and final-state parts nearly cancel can be off by a larger one. A member with unlike atoms of an element gives the sort that its note names. Unless the quantity names an element, that atom can be of another element from one member to the next, as the one that binds comes first. Outside metals each face has its own zero, its vacuum level, so a change of binding energy between faces includes that of their potentials, and spectra wouldn't show it as it stands. Members can differ in their site and coverage, and their own records have the known errors."], "members": [{"member": "InEt3", "note": "3d5/2 of surface In bonded to 3 O, and to C of the species; its sort is unchecked against measurements", "r²SCAN": -0.02, "HSE06": -0.06, "PBEsol": 0.03}, {"member": "InMe2(dmp)", "note": "3d5/2 of surface In bonded to 3 O, and to C of the species; its sort is unchecked against measurements", "r²SCAN": -0.44, "HSE06": -0.5, "PBEsol": -0.34}], "agreement": {"margin": 0.1, "all methods": {"on_each_member's_sign": {"agree": 1, "disagree": 0, "too_close_to_tell": 1}, "on_each_pair's_order": {"agree": 1, "disagree": 0}}, "HSE06 against r²SCAN": {"on_each_member's_sign": {"agree": 1, "disagree": 0, "too_close_to_tell": 1}, "on_each_pair's_order": {"agree": 1, "disagree": 0}, "mean_difference": -0.05, "mean_absolute_difference_as_percent_of_the_mean_size": 21.7, "mean_absolute_difference_in_changes_between_members_as_percent_of_their_mean_size": 4.8}, "PBEsol against r²SCAN": {"on_each_member's_sign": {"agree": 1, "disagree": 0, "too_close_to_tell": 1}, "on_each_pair's_order": {"agree": 1, "disagree": 0}, "mean_difference": 0.075, "mean_absolute_difference_as_percent_of_the_mean_size": 32.6, "mean_absolute_difference_in_changes_between_members_as_percent_of_their_mean_size": 11.9}}}]}